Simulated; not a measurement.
{"formula": "FePd5P", "space_group": "P4/mmm", "property": "plasma frequency and Fermi velocity", "method": {"name": "r²SCAN", "program": "The DFT code and BoltzTraP2 26.3.1", "known_error": "In our tests on 28 metals, its plasma frequencies missed the measured ones by 13% in the median and were mostly too high, most of all in the magnets Fe and FeSn, at 1.7 and 2.6 times the measured."}, "notes": ["BoltzTraP2 interpolated the bands from 270 irreducible k-points. The sums over the Fermi surface are at 300 K, without spin–orbit coupling. The plasma frequency is Drude's, unscreened. All electrons are taken to have one mean free path λ, which isn't calculated. Correlations that make electrons heavier are left out.", "These are the figures of the magnetic order that is given, and can change much with that order.", "The remaining notes are on the crystal's structure and ground state.", "r²SCAN can give a metal moments that are too large, or that the real one lacks, and can choose the wrong order."], "values": {"plasma_frequency_eV": 2.89, "rms_fermi_velocity_1e5_m_per_s": 4.32, "resistivity_times_mean_free_path_1e-16_ohm_m2": 27.7, "lowest_plasma_frequency_eV": 2.43, "highest_plasma_frequency_eV": 3.09, "resistivity_times_mean_free_path_along_best_axis_1e-16_ohm_m2": 22.8, "resistivity_times_mean_free_path_along_worst_axis_1e-16_ohm_m2": 48.4}, "structure": {"cell": {"a": 3.884, "c": 6.807}, "sites": [["Fe", "1a", 0, 0, 0], ["Pd", "1c", 0.5, 0.5, 0], ["Pd", "4i", 0, 0.5, 0.2902], ["P", "1d", 0.5, 0.5, 0.5]], "relaxed_in": "r²SCAN", "starting_structure": "a calculated one, made by putting other elements into a structure from the Materials Project or the Crystallography Open Database and relaxing it with the learned potential PET-OMat"}, "ground_state": {"method": "r²SCAN", "program": "dft", "energy_above_hull_meV_per_atom": 0, "magnetic_order": "antiferromagnetic"}, "notes_on_the_results": {"notes": ["The plasma frequency is 3.09 eV in the ab plane and 2.43 along c, with a root mean square of 2.89. On their own k-mesh, these sums have 0.25 states per eV and atom at the Fermi level.", "The resistivity times λ is 22.8 × 10⁻¹⁶ Ω m² in the ab plane and 48.4 along c, with a harmonic mean of 27.7."]}, "run_times": {"this_property": ["r²SCAN single point with band energies, 5 runs (14 atoms, 486 k-points, spin-polarised): from 17 s (bands at 56 k-points) to 64 s (bands at 320 k-points) on 16 vCPUs (AMD EPYC), summing to 3.5 min.", "BoltzTraP2, band interpolation and Boltzmann transport, 3 runs (14 atoms, 14 bands): from 6 s (56 irreducible k-points) to 7 s (270 irreducible k-points) on 4 vCPUs (AMD EPYC), summing to 20 s.", "Together these used 57 vCPU-minutes."]}}